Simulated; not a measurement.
{"formula": "Sr4Ta2O9", "space_group": "P6_3/m", "property": "point defect", "of": {"defect": "interstitial Ta"}, "method": {"name": "r²SCAN supercell at one k-point, searched from several starting structures in PBEsol, corrected for its size, and set against HSE06's band edges", "program": "VASP 6.6.1, with our DFT code for the band edges and the permittivity, and pydefect 0.10.1 for the correction"}, "notes": ["Charges from +5 to −3 were calculated, in a supercell of 90 atoms whose images lie 10.2 Å apart. There, at one mean-value k-point, away from Γ, VASP relaxed 23 defect structures with PBEsol, and then, with r²SCAN, the best at each charge that the defect held. A relaxation stops, often at its first step in the second functional, once it is predicted to gain under 4 meV more in the first or 8 meV in the second, and that gain is counted. One that runs out of steps may have up to 50 meV left. The size correction (after Kumagai and Oba) uses a static permittivity of 15 to 24 by axis.", "The band edges are HSE06's, by our DFT code, 5.9 eV apart. Aligned by the mean electrostatic potential, HSE06's valence-band top lies 0.75 eV below r²SCAN's, and its conduction-band bottom 0.26 eV above r²SCAN's, whose gap is 4.88 eV with the supercell's settings. These values leave out spin–orbit coupling, which narrows the ground state's gap by 0.03 eV. Unless it is said below, a deep level stays put while those edges move, so its depth changes by that edge's shift.", "Each charge's spin was chosen at a k-point that splits degenerate levels, and in PBEsol unless another came close there, so a higher one may be the true one. Only its likeliest places were calculated, so a lower one may have been missed. Only the nearest neighbours are listed, so longer bonds may be left out.", "The remaining notes are on the crystal's structure and ground state.", "In a wide-gap oxide of Ti, V, Nb, Ta, Mo or W, the gap in r²SCAN is typically 0 to 15% below the measured edge of absorption, by our tests."], "caution": "Some of these results are doubtful; see the notes after them.", "values": {"stable_charges": null, "transition_levels": null, "formation_energy_with_fermi_level_at_valence_band_top_eV": null, "formation_energy_with_fermi_level_in_mid_gap_eV": null}, "structure": {"cell": {"a": 5.885, "c": 15.69}, "sites": [["Sr", "2a", 0, 0, 0.25], ["Sr", "2b", 0, 0, 0], ["Sr", "4f", "1/3", "2/3", 0.1375], ["Ta", "4f", "1/3", "2/3", 0.6548], ["O", "6h", 0.4495, 0.04, 0.25], ["O", "12i", 0.0823, 0.3506, 0.6029]], "relaxed_in": "r²SCAN", "starting_structure": "a calculated one from the Alexandria database"}, "ground_state": {"method": "r²SCAN", "program": "our DFT code", "energy_above_hull_meV_per_atom": 7, "magnetic_order": "none"}, "notes_on_the_results": {"notes": ["The defect's levels aren't settled, since at a charge of +5, +1 and −3 the whole cell rearranged. Started from the same rearrangement, the perfect supercell gains nothing that matters in PBEsol, so the rearrangement is the defect's own, and reaches too far for this cell.", "The study goes on without counting those runs of the defect, so none of the numbers below is settled. That leaves no calculated state at a charge of +5, though one there may be stable. It may lie far lower, so any formation energy below may be far too high, and any charge beyond those that were calculated is a guess. As the Fermi level rises through the gap, the defect's charge goes from +4 to +3, then +2, then 0, then −1, then −2. (+4/+3) lies 3.24 eV above the valence-band top and 2.65 eV below the conduction-band bottom. (+3/+2) lies 4.40 eV above the valence-band top and 1.49 eV below the conduction-band bottom. (+2/0) lies 4.48 eV above the valence-band top and 1.41 eV below the conduction-band bottom. It takes more than one electron at once (negative U), and there the charge +1 lies 0.10 eV higher. (0/−1) lies 5.03 eV above the valence-band top and 0.86 eV below the conduction-band bottom. (−1/−2) lies 5.45 eV above the valence-band top and 0.44 eV below the conduction-band bottom.", "At a charge of +3, it has 6 O at 2.05 to 2.14 Å, and one Sr atom has moved 1.4 Å away from it. At a charge of +2, with one unpaired electron and 72% of the atoms' spin on one Ta, it has 6 O at 2.12 to 2.22 Å and 1 Ta at 2.56 Å, and one Sr atom has moved 1.4 Å away from it. At a charge of +4, with one unpaired electron and 76% of the atoms' spin on two Ta, it has 6 O at 2.04 to 2.08 Å, and 2 Sr atoms have moved 1.1 to 1.4 Å away from it. At a charge of 0, with one unpaired electron and 69% of the atoms' spin on one Ta, it has 4 O at 2.05 to 2.29 Å. At a charge of −1, it has 3 O at 2.04 to 2.19 Å.", "Formation energy, not settled: 0.93 eV with the Fermi level in mid-gap (−10.85 eV at the valence-band top and 4.44 eV at the conduction-band bottom), under the conditions of growth that favour the defect most, with a chemical potential, counted from the element at 0 K, of 0.00 eV for Ta, in equilibrium with elemental Ta. Under the conditions that favour it least, it costs 9.64 eV more. Where the energy is below zero, the defect would form until it had moved the Fermi level.", "At a charge of +3 the defect can capture a hole from the valence-band top, which frees 3.24 eV. Its luminescence isn't settled, since its levels aren't, so these numbers are only for information. The atoms then move, by 2.9 amu^½ Å in mass-weighted distance, and give 1.08 eV to phonons, so the emission peaks at 2.17 eV. Of that relaxation, 0.29 eV is the correction for the cell's size, mostly for the ions' polarisation beyond it. The motion and its forces are only those within the cell. By the forces that set off that motion, the phonons' mean energy is 61 meV, and so the Huang–Rhys factor is 18. That makes the band 0.60 eV wide at half its height in the cold, and 0.66 eV at 300 K. The two states' parabolas cross 1.1 eV up, which is the classical barrier to capture without light. Any error in HSE06's gap passes into these energies.", "At a charge of +5, +1, 0 and −3 at least one starting structure didn't settle, or rearranged the whole cell, and is left out. Where Ta has a partly filled d or f shell, its levels are less sure, since r²SCAN misplaces such a shell.", "These further numbers aren't settled. States at a charge of +5, +1 and −3 aren't counted, since the whole cell rearranged. If they are counted, then by r²SCAN's own states, at +5, +4, +3, +2, +1, 0, −1, −2 and −3, (+5/+3) lies 2.60 eV below the conduction-band bottom, (+3/+1) lies 1.75 eV below the conduction-band bottom and (+1/−3) lies 0.97 eV below the conduction-band bottom. The formation energy in mid-gap is then 0.54 eV, under the conditions of growth that favour the defect most.", "The remaining notes are on the crystal's structure and ground state.", "The crystal lies 7 meV per atom above another structure of this formula, one from Alexandria in space group P2_1/c."], "on_the_method": {"known_error": "This sort of defect wasn't checked systematically, but donors' levels deeper than 0.1 eV were 0.4 eV from measured ones on average, and anion vacancies' 0.6 eV; formation energies were 0.5 eV off for Schottky and Frenkel pairs, nearly all in halides, and a like calculation of neutral oxygen vacancies was 0.8 eV off."}}, "run_times": {"this_property": ["Our DFT code, HSE06 single point with band energies (30 atoms, 32 k-points, bands at 2 k-points): 2.7 min on 16 vCPUs (AMD EPYC).", "Our DFT code, r²SCAN single point with band energies (30 atoms, 50 k-points, bands at 4 k-points): 17 s on 4 vCPUs (AMD EPYC).", "Our DFT code, r²SCAN DFPT Γ-point phonons, permittivity and Born charges with their ground state (30 atoms, 32 k-points, further k-points of its own for the field's response): 62 s on 16 vCPUs (AMD EPYC).", "pydefect, finite-size charge corrections, 34 runs: 2 to 4 s each on 4 vCPUs, summing to 94 s.", "Its runs, timed or not, include those on the perfect crystal, and any on an element, but not those behind its hull of competing phases."]}}